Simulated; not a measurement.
{"formula": "HoSe", "space_group": "Fm-3m", "property": "Bader charges", "method": {"name": "r²SCAN, with Bader's analysis of the density", "program": "our DFT code", "known_error": "In our tests on ten compounds of lanthanides with 4f in the core, our DFT code's charge on the lanthanide was 0.03 to 0.08 e higher than VASP's, and no other element's differed by more."}, "notes": ["A Bader charge is not an oxidation state: in a salt it's usually smaller, and in an alloy it also counts how the atoms share the space.", "Our own script averages the atoms' charges, and gives any maximum of the density on a bond between two like atoms of a non-metal or metalloid to those atoms.", "Electrons between the atoms, as in an electride, count as an atom's unless the density has a maximum there.", "The remaining notes are on the crystal's structure and ground state.", "A real form can lie above another if it is made at high pressure or temperature. DFT can also misrank two forms, as r²SCAN puts rutile above anatase, and hcp Co above bcc.", "Ho is calculated as trivalent, with its 4f electrons held in the core, so their moment and levels are left out. Its PAW file is pslibrary's, regenerated with an added f projector that was set by agreement with VASP."], "caution": "The crystal's structure or ground state is in some doubt; see the notes after the results.", "structure": {"cell": {"a": 5.701}, "sites": [["Ho", "4a", 0, 0, 0], ["Se", "4b", 0.5, 0.5, 0.5]], "relaxed_in": "r²SCAN", "starting_structure": "a measured one from the Crystallography Open Database"}, "values": {"mean_charges_e": {"Ho": 1.61, "Se": -1.61}, "mean_basin_volumes_Å3": {"Ho": 16.7, "Se": 29.6}}, "ground_state": {"method": "r²SCAN", "program": "our DFT code", "energy_above_hull_meV_per_atom": 7, "magnetic_order_without_4f_moments": "none"}, "notes_on_the_results": {"notes": ["The remaining notes are on the crystal's structure and ground state.", "The crystal lies 7 meV per atom above another structure of this formula, one from OQMD in space group P6_3/mmc."]}, "run_times": {"this_property": ["Our DFT code, r²SCAN single point with Bader charges (2 atoms, 17×17×17 k-mesh): 7 s on 4 vCPUs (AMD EPYC)."]}}